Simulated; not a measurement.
{"formula": "K2Mg2AsP", "space_group": "P4mm", "property": "point defect", "of": {"defect": "O on P's site"}, "method": {"name": "HSE06 supercell at one k-point, with the atoms held where r²SCAN+rVV10 left them after a search in PBEsol, and corrected for its size", "program": "VASP 6.6.1, with our DFT code for the band gap and the permittivities, and pydefect 0.10.1 for the correction"}, "notes": ["Charges from +1 to −1 were calculated, in a supercell of 48 atoms whose images lie 11.8 Å apart. There, at one mean-value k-point, away from Γ, VASP relaxed ten defect structures with PBEsol, and then, with r²SCAN+rVV10, the best at each charge that the defect held. A relaxation stops, often at its first step in the second functional, once it is predicted to gain under 4 meV more in the first or 8 meV in the second, and that gain is counted. One that runs out of steps may have up to 50 meV left. The size correction (after Kumagai and Oba) uses a static permittivity of 8.2 to 11.2 by axis.", "Only the nearest neighbours are listed, so longer bonds may be left out.", "The remaining notes are on the crystal's structure and ground state.", "The gap in r²SCAN+rVV10 is typically 20 to 30% too narrow, by our tests."], "values": {"host_band_gap_eV": 2.27, "stable_charges": [1, 0], "transition_levels": [{"charges": "+1/0", "above_valence_band_eV": 1.74, "below_conduction_band_eV": 0.53}]}, "structure": {"cell": {"a": 4.481, "c": 7.607}, "sites": [["K", "1a", 0, 0, 0], ["K", "1b", 0.5, 0.5, 0.2791], ["Mg", "2c", 0.5, 0, 0.645], ["As", "1a", 0, 0, 0.4495], ["P", "1b", 0.5, 0.5, 0.8278]], "relaxed_in": "r²SCAN+rVV10", "starting_structure": "a calculated one from the Open Quantum Materials Database"}, "ground_state": {"method": "r²SCAN+rVV10", "program": "our DFT code", "energy_above_hull_meV_per_atom": 2, "magnetic_order": "none"}, "notes_on_the_results": {"notes": ["VASP then ran HSE06 on three of the defect's structures and on the perfect cell, with the atoms held. Those are the states that were stable in r²SCAN or might become so, and the hybrid hasn't tested any other charge. The valence-band top is the perfect cell's highest level, moved by r²SCAN's step from its k-point to the true top, and the gap of 2.3 eV is HSE06's by our DFT code.", "As the Fermi level rises through the gap, the defect's charge goes from +1 to 0. (+1/0) lies 1.74 eV above the valence-band top and 0.53 eV below the conduction-band bottom. No negative state was found to be stable in the gap (though the crossing (0/−1) lies only 0.10 eV inside the conduction band).", "Counting from the valence-band top, the study from r²SCAN+rVV10's energies, in the same gap, has (+1/0) at 1.67 eV.", "At a charge of +1, it has 4 Mg at 2.14 Å, where P had 4 Mg at 2.64 Å and 5 K at 3.43 Å (of which 5 K are now 4.11 to 4.66 Å away), and lies 1.1 Å off the site. At a charge of 0, with one unpaired electron and 68% of the atoms' spin on five K and one O, it has 4 Mg at 2.10 Å and 1 K at 2.98 Å, where P had 4 Mg at 2.64 Å and 5 K at 3.43 Å (of which 5 K are now 4.18 to 4.83 Å away), and lies 1.3 Å off the site."], "on_the_method": {"known_error": "Twenty donors' levels were 0.13 eV from measured ones on average, but the eight deeper than 0.1 eV were 0.3 off and the worst 1.2."}}, "run_times": {"this_property": ["Our DFT code, r²SCAN single point, 2 runs (6 atoms): 7 s (75 k-points) and 12 s (294 k-points) on 4 vCPUs (Intel Xeon).", "Our DFT code, r²SCAN single point with band energies, 3 runs (6 atoms): from 5 s (128 k-points, bands at 4 k-points) to 18 s (75 k-points, bands at 64 k-points) on 4 vCPUs, summing to 29 s.", "Our DFT code, HSE06 single point with band energies (6 atoms, 75 k-points, bands at 2 k-points): 14 s on 16 vCPUs (AMD EPYC).", "Our DFT code, r²SCAN DFPT Γ-point phonons, permittivity and Born charges with their ground state (6 atoms, 100 k-points, further k-points of its own for the field's response): 39 s on 4 vCPUs (AMD EPYC).", "pydefect, finite-size charge corrections, 11 runs: 2 to 3 s each on 4 vCPUs, summing to 23 s.", "Its runs, timed or not, include those on the perfect crystal, and the semilocal search for the defect's structures."]}}